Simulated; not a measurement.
{"formula": "SrPdCuAs2", "space_group": "P4/nmm", "property": "Bader charges", "method": {"name": "r²SCAN, with Bader's analysis of the density", "program": "our DFT code", "known_error": "In our tests on over 100 crystals, our DFT code's and VASP's mean charges of an element differed by 0.01 e in the median, and by about 0.3 e at most, in perchlorates, where our DFT code's match a calculation with all the electrons."}, "notes": ["Sites are numbered by element in the order of the structure's list, and are given only where an element's atoms differ by 0.05 e or more.", "A Bader charge is not an oxidation state: in a salt it's usually smaller, and in an alloy it also counts how the atoms share the space.", "Our own script averages the atoms' charges, and gives any maximum of the density on a bond between two like atoms of a non-metal or metalloid to those atoms.", "Electrons between the atoms, as in an electride, count as an atom's unless the density has a maximum there."], "structure": {"origin_choice": 2, "cell": {"a": 4.419, "c": 9.848}, "sites": [["Sr", "2c", 0.25, 0.25, 0.253], ["Pd", "2a", 0.75, 0.25, 0], ["Cu", "2c", 0.25, 0.25, 0.6179], ["As", "2b", 0.75, 0.25, 0.5], ["As", "2c", 0.25, 0.25, 0.8658]], "relaxed_in": "r²SCAN", "starting_structure": "a calculated one from the Open Quantum Materials Database"}, "values": {"mean_charges_e": {"Sr": 1.42, "Pd": -0.31, "Cu": 0.03, "As": -0.57}, "charges_of_unlike_sites_e": {"As1": -0.6, "As2": -0.53}, "mean_basin_volumes_Å3": {"Sr": 17.9, "Pd": 19.5, "Cu": 14.4, "As": 22.2}}, "ground_state": {"method": "r²SCAN", "program": "our DFT code", "energy_above_hull_meV_per_atom": 31, "magnetic_order": "none"}, "run_times": {"this_property": ["Our DFT code, r²SCAN single point with Bader charges (10 atoms, 486 k-points): 68 s on 4 vCPUs (Intel Xeon)."]}}